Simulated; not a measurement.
{"formula": "ZrAgAu", "space_group": "P2_1/m", "property": "magnetic moments under pressure", "method": {"name": "r²SCAN, from cells of slightly less and more volume with the shape and atoms relaxed, at 0 K", "program": "dft", "known_error": "In our tests of r²SCAN on three strongly magnetic metals, the net moment's fall with pressure was within 12% of the measured one in two of them, but three times too small in YFe₂, and in 29 crystals whose d ln m/d ln V was 1 or more, another meta-GGA found no magnetic order in half, and typically differed by a factor of two in the rest."}, "notes": ["The values leave out spin–orbit coupling.", "The remaining notes are on the crystal's structure and ground state.", "r²SCAN can give a metal moments that are too large, or that the real one lacks, and can choose the wrong order."], "caution": "The crystal's structure or ground state is in some doubt; see the notes after the results.", "structure": {"cell": {"a": 5.077, "b": 4.99, "c": 5.082, "beta": 119.09}, "sites": [["Zr", "2e", 0.02, 0.25, 0.2246], ["Ag", "2e", 0.3551, 0.25, 0.8819], ["Au", "2e", 0.6786, 0.25, 0.5409]], "relaxed_in": "r²SCAN", "starting_structure": "a calculated one from the Alexandria database"}, "values": {"log_moment_slope_with_log_volume": 0.22, "hydrostatic_bulk_modulus_GPa": 135}, "ground_state": {"method": "r²SCAN", "program": "dft", "energy_above_hull_meV_per_atom": 26, "magnetic_order": "antiferromagnetic", "kind_of_order_is_decided_in_this_method": false}, "notes_on_the_results": {"notes": ["With 2% less and more volume (steps of 0.02 in ln V), and the shape and atoms relaxed, in the same magnetic order, the pressure changes by +2.83 and −2.56 GPa, which is a bulk modulus of 135 GPa. Each 1% of volume changes a by 0.28%, b by 0.38% and c by 0.32%, and the angles too.", "The integral of the spin density's size, which is 0.19 μB per atom, changes by −0.41% when squeezed and by +0.49% when stretched, so d ln m/d ln V is 0.22.", "The remaining notes are on the crystal's structure and ground state.", "The magnetic order is undecided, since the lowest states are too close to rank with confidence."]}, "run_times": {"this_property": ["r²SCAN relaxation in a fixed cell, 7 runs (12 atoms, 392 k-points, spin-polarised): from 30 s (2 steps) to 88 s (4 steps) on 16 vCPUs (Intel Xeon), summing to 6.0 min."]}}